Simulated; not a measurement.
{"formula": "CuInS2", "space_group": "I-42d", "property": "dielectric response", "method": {"name": "r²SCAN perturbation theory, at 0 K", "program": "dft", "known_error": "In our tests against measurements, in r²SCAN, electronic permittivities over 5, in transition metals' compounds, were typically 16% too high (12 crystals), and static ones under 20 in those compounds were 13% off (10, mostly measured at room temperature)."}, "notes": ["In our tests on crystals that have gaps under 1.5 eV and no Pb or Bi, the electronic permittivity was up to 40% off.", "Our six compounds of Cu had electronic permittivities 15 to 38% too high.", "The indices and the reflectance, at normal incidence, hold well below the gap and above the vibrations, and the polarisability is by Clausius and Mossotti's relation. A single permittivity is a mean over directions, and the single index and the reflectance follow from the mean electronic permittivity. The principal indices are listed lowest first, and the birefringence is their spread.", "Tensors have x along a and y in the plane of a and b, and a Born tensor is that of the atom at its site's listed position, with a row for each direction of the field.", "The listed frequencies are harmonic, at Γ and transverse, with each degenerate set given once. Stability away from Γ wasn't calculated.", "The static permittivity is for a cell that keeps its shape, so it leaves out any part from a piezoelectric strain.", "The remaining notes are on the crystal's structure and ground state.", "r²SCAN puts Cu's and Ag's filled d levels too high, so such a compound's gap is typically 0.6 to 1.1 eV too narrow, and can close."], "structure": {"cell": {"a": 5.521, "c": 11.132}, "sites": [["Cu", "4a", 0, 0, 0], ["In", "4b", 0, 0, 0.5], ["S", "8d", 0.2217, 0.25, 0.125]], "relaxed_in": "r²SCAN", "starting_structure": "a measured one from the Crystallography Open Database"}, "values": {"static_permittivity": 12.1, "electronic_permittivity": 9.21, "ionic_permittivity": 2.93, "refractive_index": 3.04, "principal_refractive_indices": [3.006, 3.05, 3.05], "birefringence": 0.045, "reflectance_below_the_gap": 0.254, "electronic_polarisability_Å3_per_formula_unit": 14.8, "static_permittivity_tensor": [[12.0, 0, 0], [0, 12.0, 0], [0, 0, 12.5]], "electronic_permittivity_tensor": [[9.3, 0, 0], [0, 9.3, 0], [0, 0, 9.03]], "born_charges_e": [{"site": "Cu", "mean": 0.88, "tensor": [[0.87, -0.17, 0], [0.17, 0.87, 0], [0, 0, 0.92]]}, {"site": "In", "mean": 2.9, "tensor": [[2.84, -0.23, 0], [0.23, 2.84, 0], [0, 0, 3.01]]}, {"site": "S", "mean": -1.89, "tensor": [[-1.66, 0, 0], [0, -2.05, 0.82], [0, 0.76, -1.97]]}], "infrared_active_frequencies_cm-1": [72, 80, 87, 137, 230, 240, 292, 311, 318], "permittivity_that_each_adds": [0.0, 0.1, 0.0, 0.0, 0.75, 1.02, 0.53, 0.21, 0.31], "other_optical_frequencies_cm-1": [93, 153, 279, 287, 317, 320], "highest_polar_longitudinal_frequency_cm-1": 339}, "measured": ["The measured highest infrared-active phonon that isn't an LO mode is 328 cm⁻¹, by infrared spectroscopy (quoted by Syrbu et al., Fizika i Tekhnika Poluprovodnikov, 1997).", "A measured frequency includes anharmonicity, which a harmonic one leaves out, and a mode that the measurement doesn't see can lie higher.", "Measured: electronic permittivity 6.3 (298 K, from refractive index squared).", "Measured: refractive index 2.6 (chalcopyrite).", "Measured: size of the birefringence 0.0082 (ne < no).", "Measured: static permittivity 10.2 (4.2 K, exciton series in photoluminescence)."], "ground_state": {"method": "r²SCAN", "program": "dft", "energy_above_hull_meV_per_atom": 0, "magnetic_order": "none"}, "notes_on_the_results": {"notes": ["Of the 2.93 that the ions add to the mean permittivity, 1.02 comes from the vibration at 240 cm⁻¹ (kinetic energy 78% S and 13% Cu), 0.75 from that at 230 cm⁻¹ (74% S and 19% Cu) and 0.53 from that at 292 cm⁻¹ (81% S and 16% In). The lowest vibration that adds 0.1 or more is at 80 cm⁻¹ (53% Cu, 36% In and 11% S), and adds 0.10. The polar vibrations' mean frequency, weighted by what each adds and taken over inverse squares, is 221 cm⁻¹.", "The lowest optical vibration's kinetic energy is 61% Cu, 26% In and 13% S, and the highest one's 88% S and 11% In."]}, "run_times": {"this_property": ["r²SCAN DFPT Γ-point phonons, permittivity and Born charges with their ground state (8 atoms, 245 k-points): 17 min on 16 vCPUs (AMD EPYC).", "r²SCAN DFPT permittivity and Born charges with their ground state (8 atoms, 972 k-points, 7,200-point k-mesh for the field's response in a reduced basis): 9.3 min on 32 vCPUs (AMD EPYC).", "Together these used 9.4 vCPU-hours."]}}